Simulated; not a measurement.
{"formula": "Ti3Te5", "space_group": "P-1", "property": "magnetic moments under pressure", "method": {"name": "r²SCAN+rVV10, from cells of slightly less and more volume with the shape and atoms relaxed, at 0 K", "program": "dft", "known_error": "In our tests of r²SCAN on three strongly magnetic metals, the net moment's fall with pressure was within 12% of the measured one in two of them, but three times too small in YFe₂, and in 29 crystals whose d ln m/d ln V was 1 or more, another meta-GGA found no magnetic order in half, and typically differed by a factor of two in the rest."}, "notes": ["The values leave out spin–orbit coupling.", "The remaining notes are on the crystal's structure and ground state.", "r²SCAN+rVV10 can give a metal moments that are too large, or that the real one lacks, and can choose the wrong order."], "caution": "Some of these results are doubtful; see the notes after them.", "values": {"log_moment_slope_with_log_volume": null, "hydrostatic_bulk_modulus_GPa": 46.3}, "structure": {"cell": {"a": 6.723, "b": 7.473, "c": 9.247, "alpha": 105.55, "beta": 111.11, "gamma": 90.36}, "sites": [["Ti", "1a", 0, 0, 0], ["Ti", "1e", 0.5, 0.5, 0], ["Ti", "2i", 0.0977, 0.7169, 0.2001], ["Ti", "2i", 0.3137, 0.1038, 0.6021], ["Te", "2i", 0.0204, 0.9329, 0.6958], ["Te", "2i", 0.1804, 0.4494, 0.6984], ["Te", "2i", 0.2217, 0.3536, 0.1123], ["Te", "2i", 0.3883, 0.8586, 0.0921], ["Te", "2i", 0.4137, 0.7433, 0.5018]], "relaxed_in": "r²SCAN+rVV10", "starting_structure": "a guess, made by putting other elements into another crystal's structure, and relaxing or resizing it with learned potentials"}, "ground_state": {"method": "r²SCAN+rVV10", "program": "dft", "energy_above_hull_meV_per_atom": 9, "magnetic_order": "ferromagnetic"}, "notes_on_the_results": {"notes": ["With 2% less and more volume (steps of 0.02 in ln V), and the shape and atoms relaxed, in the same magnetic order, the pressure changes by +0.96 and −0.89 GPa, which is a bulk modulus of 46.3 GPa. Each 1% of volume changes a by 0.30%, b by 0.37% and c by 0.34%, and the angles too.", "The integral of the spin density's size, which is 0.22 μB per atom, changes by −7.77% when squeezed and by +3.13% when stretched. Those make no single slope, as where the spin state changes. The squeezed side alone gives a d ln m/d ln V of 3.88 and the stretched side 1.57, and neither counts as a result."]}, "run_times": {"this_property": ["r²SCAN+rVV10 relaxation in a fixed cell, 11 runs (16 atoms, 240 k-points, spin-polarised): from 2.1 min (3 steps) to 4.4 min (5 steps) on 16 vCPUs (AMD EPYC), summing to 34 min."]}}